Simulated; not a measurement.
{"formula": "PtSiSb", "space_group": "Pbca", "property": "orbital make-up of the electronic states", "method": {"name": "r²SCAN, with Löwdin's projections of the states", "program": "our DFT code", "known_error": "In our tests on 61 crystals, our DFT code and VASP agreed within 0.05 eV on a centre and 1 point on a share nine times in ten, but another choice of orbitals often changes a share by 10 to 60% of itself, and typically moves a centre by 0.1 eV, or by 0.3 for an early metal's d and 0.7 for a metal's p."}, "notes": ["Our DFT code projects the states on free atoms' orbitals, made orthogonal by Löwdin's method, and our own script averages over energy, so counts and shares are approximate.", "A shell's centre is the mean energy of the middle 80% of its filled states, over all its element's atoms, and its marks are the means around their 10% and 90% points. Its count includes its share of the bonds, so a formally empty shell has one too.", "Energies are from the valence-band top, and states are counted down to −12 eV, or −17 for Si 3p, Sb 5s and Sb 5p. A shell may have gaps between its marks, so its centre is a mean and needn't be a level. Weight in a distant band can pull a mark far out, and the centre too.", "The shares of the highest filled and the lowest empty state are means over any states that are degenerate with them. Those within 0.3 eV can differ, since a flatter band nearby can outweigh that state.", "The rest of the states lies in shells that aren't named, such as most elements' outer s, or in no orbital, as between the atoms. Most metals' empty p shells aren't projected on, so their neighbours' counts and shares take in part of that weight.", "These states are calculated without spin–orbit coupling, which would split Pt 5d and Sb 5p, and could mix or swap the make-up of the band edges.", "The remaining notes are on the crystal's structure and ground state.", "The ground state's band edges weren't searched for again with spin–orbit coupling, so its gap with that may be too wide. The ground state's two gaps alone don't show whether spin–orbit coupling has inverted the bands."], "caution": "The crystal's structure or ground state is in some doubt; see the notes after the results.", "values": {"filled_shells": {"Pt 5d": {"electrons_per_atom": 8.9, "centre_eV": -4.48, "lower_mark_eV": -6.6, "upper_mark_eV": -2.7}, "Si 3p": {"electrons_per_atom": 2.7, "centre_eV": -3.88, "lower_mark_eV": -8.4, "upper_mark_eV": -0.9}, "Sb 5s": {"electrons_per_atom": 1.7, "centre_eV": -9.44, "lower_mark_eV": -11.7, "upper_mark_eV": -3.8}, "Sb 5p": {"electrons_per_atom": 3.3, "centre_eV": -3.43, "lower_mark_eV": -7.6, "upper_mark_eV": -0.8}}, "shares_within_0.3_eV_of_the_valence_band_top_percent": {"Sb 5p": 44, "Si 3p": 38, "Pt 5d": 6, "Sb 5s": 1, "the rest": 10}, "shares_within_0.3_eV_of_the_conduction_band_bottom_percent": {"Sb 5p": 42, "Pt 5d": 23, "Si 3p": 15, "Sb 5s": 6, "the rest": 14}, "shares_of_the_highest_filled_state_percent": {"Sb 5p": 49, "Si 3p": 36, "Pt 5d": 4, "Sb 5s": 1, "the rest": 10}, "shares_of_the_lowest_empty_state_percent": {"Sb 5p": 44, "Pt 5d": 26, "Si 3p": 9, "Sb 5s": 6, "the rest": 14}}, "structure": {"cell": {"a": 6.358, "b": 6.375, "c": 11.552}, "sites": [["Pt", "8c", 0.0114, 0.1188, 0.1064], ["Si", "8c", 0.1449, 0.7344, 0.5739], ["Sb", "8c", 0.1161, 0.0066, 0.3271]], "relaxed_in": "r²SCAN", "starting_structure": "a measured one from the Crystallography Open Database"}, "ground_state": {"method": "r²SCAN", "program": "our DFT code", "energy_above_hull_meV_per_atom": 0, "magnetic_order": "none"}, "notes_on_the_results": {"notes": ["The remaining notes are on the crystal's structure and ground state.", "Without spin–orbit coupling, a narrow gap in r²SCAN of a compound of Sb, Te, Hg or Tl can be too wide as well as too narrow."]}, "run_times": {"this_property": ["Our DFT code, r²SCAN single point with density of states (24 atoms, 75 k-points, 405-point k-mesh for the density of states): 73 s on 16 vCPUs (Intel Xeon)."]}}